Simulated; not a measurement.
{"material": "amorphous AlLuO₃ on GaSb", "family": "amorphous insulators on silicon, germanium and other cubic channels", "design": {"channel": "GaSb", "host": "Al", "guest": "Lu", "share": 0.5, "nitrogen": 0}, "what": "one periodic stack of amorphous AlLuO₃ and GaSb(001), with two interfaces", "formula": "Al33Ga48Lu33O111Sb40", "method": "A stack is periodic, with two abrupt interfaces on GaSb(001), and has no native oxide, interlayer, hydrogen or fixed charge. Both of the channel's faces end in Ga. The insulator has just enough extra anions to take the electrons of the faces' cut bonds. The insulator was melted and quenched between the faces by the learned potential PET-MAD, with every mass set to 25 u, under restraints that keep the channel whole, its back bonds free of anions, the anions apart and the film unpolarised. Then r²SCAN relaxed it for up to about eight steps at one k-point, with the channel's inner planes held, and lined up the two sides by the potentials at their atoms. The insulator's edges are medians over 6 cells of the glass alone, which PET-MAD quenched and r²SCAN relaxed. They are from PBE0 with 1/ε∞ of exact exchange, in one snapshot of PET-MAD's zero-point and 300 K vibrations. The channel's edges are HSE06's at r²SCAN's lattice, with the valence edge raised as spin–orbit coupling raises r²SCAN's. The code is our DFT code, but for the channel's lattice and spin–orbit shift and the glass's ε∞, which are VASP's.", "check_against_measurements": {"summary": "This method failed its check, against internal photoemission from one group on 12 channels and photoemission from seven groups on silicon. Between channels, a change in the insulator's conduction edge over the channel's valence edge was 0.68 eV off (root mean square), where 0.5 was allowed and predicting no change gives 0.70. A change of insulator was 0.69 eV off for electrons, against 0.64, and 0.87 for holes, against 0.92. Without silica, both were about twice as far off as predicting no change. Against internal photoemission, the conduction edges of insulators other than silica lay 0.5 eV too low on silicon, on average, and 0.5 eV too high on germanium. Barriers for holes were 0.7 eV too high on average, and Al₂O₃'s and HfO₂'s on silicon 0.9 to 2.3 eV too high. Nine of the alloy channels weren't compared, SiGe among them. The channel's gap, which the barrier for electrons subtracts, is unchecked, as are the density, the permittivity and the bonds.", "properties": {}}, "caveats": ["The potential feels no long-range field, and it sets where the ions near the interface end up, and so the interface's dipole. Melting eight pairs again in r²SCAN moved their mean barriers by up to 0.7 eV, and the standard errors leave that out.", "A stack has a gap if r²SCAN gives it over 0.3 eV at its one k-point. The others are averaged in, and the mean is unsound if they are the majority.", "By our own rule, a cell is partly crystallised if its cations' strongest Bragg peak is over half a perfect crystal's. Glassy ones have 0.15 to 0.4 of it, and some lie between.", "The hybrid's gaps of these glasses can miss those of real films by about 2 eV either way. Silica's is 9.9 eV against a measured 8.9 (Afanas'ev and Stesmans, 2000)."], "against_photoemission": "This very pair wasn't compared. In the check's Al₂O₃ on GaSb, the insulator's conduction edge over the channel's valence edge is within 0.1 eV of one group's measured value, and the barrier for holes is 1.14 eV above what follows from that group's gap of the insulator. This design may miss by another amount.", "this_stack": {"electron_barrier_ev": 2.122, "hole_barrier_ev": 3.759, "r2scan_gap_at_one_k_point_ev": 1.018}, "mean_of_all_stacks": {"electron_barrier_ev": 2.304, "hole_barrier_ev": 3.576, "percent_with_a_gap": 90.0}, "partly_crystallised": false, "strongest_bragg_peak_of_the_cations": 0.17, "mean_atom_of_the_channel_faces": {"bonds_to_insulator_anions": 2.062, "bonds_to_insulator_cations": 0.25, "bonds_along_the_face": 0.0, "share_with_under_four_bonds": 0.0}, "largest_force_left_ev_angstrom": 0.332, "quench_ps": 13.8, "structure_from_learned_potential": {"lattice_angstrom": [[12.272, 0.0, 0.0], [0.0, 12.272, 0.0], [0.0, 0.0, 32.425]], "sites_fractional": [["Ga", 0.9961, 0.0026, 0.4692], ["Ga", 0.203, 0.2037, 0.4724], ["Ga", 0.9845, 0.4925, 0.4703], ["Ga", 0.171, 0.7097, 0.4825], ["Ga", 0.487, 0.98, 0.4763], ["Ga", 0.7968, 0.2814, 0.4701], ["Ga", 0.5117, 0.5049, 0.4719], ["Ga", 0.8097, 0.8053, 0.4811], ["Sb", 0.1237, 0.3702, 0.4274], ["Sb", 0.3721, 0.1199, 0.4294], ["Sb", 0.1178, 0.8648, 0.4267], ["Sb", 0.3617, 0.631, 0.4359], ["Sb", 0.6284, 0.3708, 0.4243], ["Sb", 0.8778, 0.129, 0.422], ["Sb", 0.6342, 0.8729, 0.4318], ["Sb", 0.8689, 0.6352, 0.4282], ["Ga", 0.0028, 0.2533, 0.3769], ["Ga", 0.2507, 0.996, 0.38], ["Ga", 0.996, 0.7453, 0.3776], ["Ga", 0.254, 0.5014, 0.3818], ["Ga", 0.4981, 0.2458, 0.3794], ["Ga", 0.7452, 0.9985, 0.3795], ["Ga", 0.4989, 0.7486, 0.3834], ["Ga", 0.7478, 0.5031, 0.3791], ["Sb", 0.125, 0.125, 0.3312], ["Sb", 0.375, 0.375, 0.3312], ["Sb", 0.125, 0.625, 0.3312], ["Sb", 0.375, 0.875, 0.3312], ["Sb", 0.625, 0.125, 0.3312], ["Sb", 0.875, 0.375, 0.3312], ["Sb", 0.625, 0.625, 0.3312], ["Sb", 0.875, 0.875, 0.3312], ["Ga", 0.0, 0.0, 0.2839], ["Ga", 0.25, 0.25, 0.2839], ["Ga", 0.0, 0.5, 0.2839], ["Ga", 0.25, 0.75, 0.2839], ["Ga", 0.5, 0.0, 0.2839], ["Ga", 0.75, 0.25, 0.2839], ["Ga", 0.5, 0.5, 0.2839], ["Ga", 0.75, 0.75, 0.2839], ["Sb", 0.125, 0.375, 0.2365], ["Sb", 0.375, 0.125, 0.2365], ["Sb", 0.125, 0.875, 0.2365], ["Sb", 0.375, 0.625, 0.2365], ["Sb", 0.625, 0.375, 0.2365], ["Sb", 0.875, 0.125, 0.2365], ["Sb", 0.625, 0.875, 0.2365], ["Sb", 0.875, 0.625, 0.2365], ["Ga", 0.0, 0.25, 0.1892], ["Ga", 0.25, 0.0, 0.1892], ["Ga", 0.0, 0.75, 0.1892], ["Ga", 0.25, 0.5, 0.1892], ["Ga", 0.5, 0.25, 0.1892], ["Ga", 0.75, 0.0, 0.1892], ["Ga", 0.5, 0.75, 0.1892], ["Ga", 0.75, 0.5, 0.1892], ["Sb", 0.125, 0.125, 0.1419], ["Sb", 0.375, 0.375, 0.1419], ["Sb", 0.125, 0.625, 0.1419], ["Sb", 0.375, 0.875, 0.1419], ["Sb", 0.625, 0.125, 0.1419], ["Sb", 0.875, 0.375, 0.1419], ["Sb", 0.625, 0.625, 0.1419], ["Sb", 0.875, 0.875, 0.1419], ["Ga", 0.0041, 0.9969, 0.0905], ["Ga", 0.2551, 0.2431, 0.0942], ["Ga", 0.01, 0.4915, 0.0967], ["Ga", 0.2527, 0.751, 0.0924], ["Ga", 0.5006, 0.9991, 0.0934], ["Ga", 0.7527, 0.2467, 0.0925], ["Ga", 0.5018, 0.5045, 0.0911], ["Ga", 0.7493, 0.7511, 0.0943], ["Sb", 0.1431, 0.3782, 0.0482], ["Sb", 0.3765, 0.12, 0.0429], ["Sb", 0.1457, 0.8806, 0.039], ["Sb", 0.3742, 0.6316, 0.0431], ["Sb", 0.6422, 0.384, 0.0447], ["Sb", 0.8802, 0.1245, 0.0422], ["Sb", 0.6204, 0.8713, 0.0452], ["Sb", 0.8944, 0.6281, 0.0534], ["Ga", 0.0161, 0.2649, 0.0015], ["Ga", 0.3007, 0.9721, 0.9817], ["Ga", 0.0432, 0.716, 0.0036], ["Ga", 0.2626, 0.4957, 0.9937], ["Ga", 0.476, 0.288, 0.0077], ["Ga", 0.7327, 0.0076, 0.9987], ["Ga", 0.4904, 0.7587, 0.9919], ["Ga", 0.8193, 0.4755, 0.0053], ["Al", 0.9236, 0.7772, 0.7809], ["O", 0.2662, 0.4613, 0.9329], ["O", 0.481, 0.2526, 0.9515], ["O", 0.0715, 0.0035, 0.6979], ["Al", 0.9097, 0.8967, 0.9388], ["O", 0.5098, 0.9918, 0.6207], ["O", 0.079, 0.5952, 0.5013], ["O", 0.2448, 0.4565, 0.6758], ["O", 0.4079, 0.4727, 0.8094], ["O", 0.2082, 0.6943, 0.8807], ["O", 0.4644, 0.9536, 0.7494], ["O", 0.7469, 0.3504, 0.5933], ["Lu", 0.784, 0.5061, 0.6249], ["O", 0.888, 0.0629, 0.6316], ["O", 0.664, 0.5396, 0.5729], ["O", 0.9606, 0.1841, 0.5697], ["O", 0.7012, 0.1056, 0.5883], ["Lu", 0.1301, 0.1191, 0.5579], ["Al", 0.9549, 0.3494, 0.6868], ["O", 0.9475, 0.0273, 0.9279], ["O", 0.185, 0.7908, 0.5342], ["Al", 0.7846, 0.9634, 0.7663], ["Al", 0.8207, 0.3151, 0.7998], ["Al", 0.949, 0.9247, 0.6972], ["O", 0.3816, 0.8522, 0.8688], ["O", 0.0225, 0.1454, 0.8701], ["O", 0.1833, 0.2696, 0.6904], ["Lu", 0.7581, 0.5347, 0.836], ["Al", 0.9731, 0.1773, 0.6285], ["O", 0.1859, 0.2168, 0.8341], ["Al", 0.0437, 0.2115, 0.8217], ["O", 0.5119, 0.2199, 0.8055], ["Lu", 0.7142, 0.745, 0.6793], ["Al", 0.3399, 0.7138, 0.8618], ["Al", 0.8344, 0.7663, 0.5836], ["O", 0.4135, 0.8737, 0.9647], ["Al", 0.9053, 0.4024, 0.9284], ["O", 0.5127, 0.0554, 0.8936], ["O", 0.1754, 0.8669, 0.6165], ["Lu", 0.3821, 0.8938, 0.8026], ["O", 0.3817, 0.831, 0.5831], ["O", 0.3642, 0.3168, 0.8839], ["Lu", 0.0601, 0.7701, 0.8594], ["O", 0.2606, 0.3447, 0.7627], ["Al", 0.4066, 0.3815, 0.9319], ["Lu", 0.5115, 0.3618, 0.8468], ["Al", 0.9079, 0.1547, 0.739], ["Lu", 0.0576, 0.5971, 0.5682], ["O", 0.8396, 0.5289, 0.9522], ["O", 0.9802, 0.7603, 0.5794], ["O", 0.6872, 0.6349, 0.8888], ["O", 0.3167, 0.3566, 0.6089], ["O", 0.2478, 0.2364, 0.5254], ["Al", 0.5548, 0.5913, 0.9144], ["O", 0.2988, 0.0073, 0.9245], ["O", 0.5399, 0.2467, 0.5666], ["O", 0.0433, 0.4137, 0.9122], ["O", 0.9798, 0.6312, 0.8863], ["Lu", 0.189, 0.3399, 0.8856], ["O", 0.9538, 0.7755, 0.9622], ["Al", 0.9737, 0.166, 0.9216], ["O", 0.4758, 0.427, 0.5203], ["Lu", 0.9068, 0.0053, 0.8565], ["O", 0.9952, 0.1237, 0.7825], ["O", 0.8883, 0.9131, 0.8003], ["Al", 0.6715, 0.9647, 0.9183], ["Lu", 0.8453, 0.6746, 0.9207], ["O", 0.3708, 0.8783, 0.6691], ["O", 0.8388, 0.4336, 0.6862], ["O", 0.631, 0.2392, 0.8876], ["O", 0.7832, 0.6823, 0.6229], ["O", 0.2438, 0.8816, 0.758], ["O", 0.9128, 0.3669, 0.985], ["O", 0.0374, 0.4146, 0.7257], ["O", 0.9737, 0.2056, 0.6954], ["O", 0.3908, 0.4026, 0.9879], ["O", 0.8003, 0.197, 0.8365], ["O", 0.1899, 0.5363, 0.7617], ["O", 0.8616, 0.0218, 0.726], ["Lu", 0.5668, 0.8845, 0.5701], ["Lu", 0.124, 0.5665, 0.9169], ["O", 0.649, 0.0748, 0.9553], ["O", 0.6217, 0.6186, 0.8052], ["Al", 0.3087, 0.8738, 0.538], ["O", 0.465, 0.6545, 0.8767], ["O", 0.1099, 0.136, 0.6277], ["O", 0.7107, 0.2293, 0.5139], ["O", 0.5182, 0.3351, 0.6629], ["O", 0.8808, 0.9322, 0.499], ["Lu", 0.6484, 0.393, 0.5376], ["O", 0.7585, 0.6191, 0.7257], ["O", 0.1696, 0.4555, 0.8369], ["Lu", 0.2073, 0.0547, 0.8683], ["O", 0.098, 0.9409, 0.8395], ["O", 0.3207, 0.0455, 0.8213], ["Al", 0.6709, 0.6393, 0.5327], ["Al", 0.5824, 0.8725, 0.7483], ["O", 0.5192, 0.455, 0.9089], ["Al", 0.7654, 0.2913, 0.8776], ["O", 0.9592, 0.3228, 0.6333], ["Lu", 0.866, 0.03, 0.5648], ["O", 0.8899, 0.3849, 0.4989], ["Lu", 0.3343, 0.0037, 0.7158], ["O", 0.3362, 0.709, 0.8044], ["O", 0.0933, 0.1068, 0.4908], ["Al", 0.5574, 0.452, 0.6914], ["Lu", 0.5433, 0.6282, 0.609], ["O", 0.564, 0.0252, 0.5246], ["O", 0.912, 0.8436, 0.8874], ["O", 0.1085, 0.4224, 0.5794], ["O", 0.5698, 0.7258, 0.7365], ["Lu", 0.3806, 0.3139, 0.5523], ["O", 0.5577, 0.8483, 0.8046], ["O", 0.823, 0.4263, 0.8823], ["O", 0.4447, 0.5162, 0.7173], ["Al", 0.6261, 0.1429, 0.5441], ["Lu", 0.4701, 0.6108, 0.7738], ["O", 0.8413, 0.8648, 0.6704], ["O", 0.0767, 0.211, 0.9536], ["O", 0.6271, 0.5431, 0.6588], ["Lu", 0.5914, 0.7652, 0.8581], ["Lu", 0.6313, 0.11, 0.8364], ["O", 0.2691, 0.6805, 0.6993], ["O", 0.7327, 0.8356, 0.7523], ["O", 0.2122, 0.1035, 0.7434], ["O", 0.7882, 0.724, 0.531], ["O", 0.8221, 0.6891, 0.8014], ["Al", 0.3399, 0.5624, 0.6851], ["Lu", 0.9453, 0.3592, 0.5679], ["Al", 0.1791, 0.3907, 0.7198], ["O", 0.1881, 0.5988, 0.6116], ["O", 0.043, 0.7015, 0.7989], ["Al", 0.1439, 0.1311, 0.6828], ["O", 0.7596, 0.8934, 0.5862], ["O", 0.1302, 0.6103, 0.979], ["O", 0.6487, 0.5481, 0.4927], ["O", 0.0306, 0.9755, 0.5591], ["O", 0.7346, 0.9971, 0.8714], ["O", 0.5735, 0.8646, 0.9101], ["O", 0.7717, 0.9071, 0.9537], ["Lu", 0.3347, 0.1929, 0.7836], ["Lu", 0.3196, 0.983, 0.6158], ["Al", 0.4345, 0.9323, 0.9113], ["O", 0.9094, 0.5251, 0.5802], ["Lu", 0.735, 0.0059, 0.65], ["O", 0.5763, 0.7817, 0.6337], ["Lu", 0.3522, 0.2668, 0.6713], ["O", 0.8615, 0.2545, 0.9182], ["Lu", 0.2809, 0.7378, 0.6339], ["Al", 0.0885, 0.8544, 0.5739], ["O", 0.3979, 0.8762, 0.4975], ["Lu", 0.6399, 0.2466, 0.6262], ["Al", 0.7691, 0.4753, 0.7306], ["O", 0.6762, 0.1531, 0.6791], ["Lu", 0.1016, 0.9827, 0.7664], ["O", 0.5562, 0.6572, 0.9608], ["Lu", 0.1914, 0.7149, 0.7558], ["Lu", 0.0269, 0.4851, 0.7894], ["O", 0.6428, 0.4015, 0.7309], ["O", 0.2674, 0.0063, 0.5546], ["O", 0.3954, 0.5988, 0.6374], ["O", 0.6925, 0.3718, 0.8266], ["Lu", 0.6114, 0.2062, 0.7371], ["O", 0.2926, 0.1016, 0.6627], ["O", 0.8025, 0.2435, 0.7532], ["O", 0.6173, 0.9119, 0.6938], ["O", 0.6743, 0.0512, 0.7749], ["Al", 0.2694, 0.4561, 0.7974], ["Al", 0.5104, 0.8894, 0.659], ["O", 0.8407, 0.4609, 0.7791], ["Al", 0.5618, 0.1619, 0.9255], ["O", 0.4295, 0.1797, 0.725], ["Al", 0.7021, 0.6945, 0.7675], ["Al", 0.211, 0.4543, 0.6172], ["O", 0.9708, 0.3302, 0.8123], ["O", 0.9968, 0.8296, 0.7368], ["O", 0.5664, 0.7208, 0.5505]]}, "structure_after_r2scan": {"lattice_angstrom": [[12.272, 0.0, 0.0], [0.0, 12.272, 0.0], [0.0, 0.0, 32.425]], "sites_fractional": [["Ga", 0.9889, 0.0049, 0.4684], ["Ga", 0.198, 0.2023, 0.471], ["Ga", 0.98, 0.4942, 0.469], ["Ga", 0.1671, 0.7127, 0.4825], ["Ga", 0.4796, 0.9792, 0.4762], ["Ga", 0.7871, 0.2849, 0.4697], ["Ga", 0.5056, 0.5092, 0.4713], ["Ga", 0.8034, 0.8089, 0.4824], ["Sb", 0.12, 0.3707, 0.4274], ["Sb", 0.3693, 0.1214, 0.4294], ["Sb", 0.113, 0.8662, 0.4272], ["Sb", 0.3559, 0.6331, 0.4361], ["Sb", 0.6238, 0.376, 0.4239], ["Sb", 0.8718, 0.1332, 0.4221], ["Sb", 0.6302, 0.8747, 0.4328], ["Sb", 0.8654, 0.6396, 0.4286], ["Ga", 0.0015, 0.2527, 0.3766], ["Ga", 0.2498, 0.9949, 0.3803], ["Ga", 0.9952, 0.7448, 0.3774], ["Ga", 0.2526, 0.5009, 0.3816], ["Ga", 0.4965, 0.2454, 0.3792], ["Ga", 0.7433, 0.998, 0.3795], ["Ga", 0.4977, 0.7485, 0.3834], ["Ga", 0.7483, 0.5047, 0.3788], ["Sb", 0.125, 0.125, 0.3312], ["Sb", 0.375, 0.375, 0.3312], ["Sb", 0.125, 0.625, 0.3312], ["Sb", 0.375, 0.875, 0.3312], ["Sb", 0.625, 0.125, 0.3312], ["Sb", 0.875, 0.375, 0.3312], ["Sb", 0.625, 0.625, 0.3312], ["Sb", 0.875, 0.875, 0.3312], ["Ga", 0.0, 0.0, 0.2839], ["Ga", 0.25, 0.25, 0.2839], ["Ga", 0.0, 0.5, 0.2839], ["Ga", 0.25, 0.75, 0.2839], ["Ga", 0.5, 0.0, 0.2839], ["Ga", 0.75, 0.25, 0.2839], ["Ga", 0.5, 0.5, 0.2839], ["Ga", 0.75, 0.75, 0.2839], ["Sb", 0.125, 0.375, 0.2365], ["Sb", 0.375, 0.125, 0.2365], ["Sb", 0.125, 0.875, 0.2365], ["Sb", 0.375, 0.625, 0.2365], ["Sb", 0.625, 0.375, 0.2365], ["Sb", 0.875, 0.125, 0.2365], ["Sb", 0.625, 0.875, 0.2365], ["Sb", 0.875, 0.625, 0.2365], ["Ga", 0.0, 0.25, 0.1892], ["Ga", 0.25, 0.0, 0.1892], ["Ga", 0.0, 0.75, 0.1892], ["Ga", 0.25, 0.5, 0.1892], ["Ga", 0.5, 0.25, 0.1892], ["Ga", 0.75, 0.0, 0.1892], ["Ga", 0.5, 0.75, 0.1892], ["Ga", 0.75, 0.5, 0.1892], ["Sb", 0.125, 0.125, 0.1419], ["Sb", 0.375, 0.375, 0.1419], ["Sb", 0.125, 0.625, 0.1419], ["Sb", 0.375, 0.875, 0.1419], ["Sb", 0.625, 0.125, 0.1419], ["Sb", 0.875, 0.375, 0.1419], ["Sb", 0.625, 0.625, 0.1419], ["Sb", 0.875, 0.875, 0.1419], ["Ga", 0.0017, 0.9985, 0.0906], ["Ga", 0.2518, 0.2454, 0.0939], ["Ga", 0.0072, 0.4942, 0.0962], ["Ga", 0.2516, 0.7508, 0.0932], ["Ga", 0.4996, 0.0005, 0.0938], ["Ga", 0.7517, 0.2468, 0.0922], ["Ga", 0.5001, 0.5052, 0.0917], ["Ga", 0.7493, 0.7511, 0.0944], ["Sb", 0.1367, 0.3788, 0.0472], ["Sb", 0.3739, 0.1216, 0.0437], ["Sb", 0.1405, 0.8783, 0.0406], ["Sb", 0.3678, 0.6276, 0.0441], ["Sb", 0.6376, 0.3846, 0.0451], ["Sb", 0.8782, 0.1235, 0.0409], ["Sb", 0.618, 0.8696, 0.0462], ["Sb", 0.8912, 0.6294, 0.052], ["Ga", 0.0094, 0.2673, 0.9997], ["Ga", 0.291, 0.9713, 0.9874], ["Ga", 0.0393, 0.7175, 0.0018], ["Ga", 0.2505, 0.4983, 0.9922], ["Ga", 0.4688, 0.2925, 0.009], ["Ga", 0.7305, 0.0025, 0.9988], ["Ga", 0.4859, 0.7565, 0.9954], ["Ga", 0.8107, 0.4771, 0.0055], ["Al", 0.8923, 0.7785, 0.7784], ["O", 0.2529, 0.4604, 0.9333], ["O", 0.4793, 0.2553, 0.9535], ["O", 0.0745, 0.0043, 0.6978], ["Al", 0.9008, 0.8988, 0.9376], ["O", 0.5074, 0.9918, 0.6248], ["O", 0.074, 0.5979, 0.5004], ["O", 0.2373, 0.4443, 0.6768], ["O", 0.3967, 0.4673, 0.8109], ["O", 0.1855, 0.6957, 0.878], ["O", 0.4283, 0.9579, 0.7493], ["O", 0.7372, 0.3542, 0.5931], ["Lu", 0.7774, 0.5093, 0.6254], ["O", 0.8765, 0.0741, 0.6318], ["O", 0.6566, 0.5448, 0.5735], ["O", 0.9501, 0.1897, 0.5692], ["O", 0.6885, 0.1058, 0.5883], ["Lu", 0.123, 0.1234, 0.5572], ["Al", 0.9426, 0.358, 0.6871], ["O", 0.9224, 0.0345, 0.9306], ["O", 0.1784, 0.7927, 0.5355], ["Al", 0.7822, 0.9598, 0.7631], ["Al", 0.8135, 0.3138, 0.802], ["Al", 0.9472, 0.9301, 0.6962], ["O", 0.3532, 0.8582, 0.8744], ["O", 0.0093, 0.1372, 0.87], ["O", 0.1799, 0.2529, 0.6966], ["Lu", 0.743, 0.5361, 0.8389], ["Al", 0.96, 0.1892, 0.6285], ["O", 0.1779, 0.2123, 0.8376], ["Al", 0.0362, 0.2112, 0.8235], ["O", 0.5066, 0.2132, 0.8046], ["Lu", 0.7166, 0.7535, 0.6823], ["Al", 0.3231, 0.7168, 0.8674], ["Al", 0.8308, 0.7687, 0.5852], ["O", 0.4033, 0.8721, 0.97], ["Al", 0.8881, 0.4011, 0.9283], ["O", 0.4917, 0.0507, 0.9008], ["O", 0.171, 0.8699, 0.6177], ["Lu", 0.3513, 0.8967, 0.8065], ["O", 0.3783, 0.832, 0.5818], ["O", 0.3554, 0.3124, 0.8863], ["Lu", 0.0374, 0.7705, 0.8557], ["O", 0.2357, 0.3476, 0.768], ["Al", 0.4001, 0.3807, 0.9327], ["Lu", 0.5046, 0.3531, 0.8481], ["Al", 0.9021, 0.1619, 0.7389], ["Lu", 0.0489, 0.5995, 0.5669], ["O", 0.8263, 0.5307, 0.9521], ["O", 0.9764, 0.7627, 0.581], ["O", 0.6691, 0.64, 0.8903], ["O", 0.3017, 0.3496, 0.6079], ["O", 0.2416, 0.2359, 0.5242], ["Al", 0.5439, 0.592, 0.9186], ["O", 0.2838, 0.006, 0.9309], ["O", 0.5293, 0.2482, 0.566], ["O", 0.0257, 0.4139, 0.912], ["O", 0.957, 0.6336, 0.8852], ["Lu", 0.1772, 0.3337, 0.8906], ["O", 0.9507, 0.7792, 0.9604], ["Al", 0.9627, 0.167, 0.9212], ["O", 0.4676, 0.4316, 0.5198], ["Lu", 0.8708, 0.0217, 0.8572], ["O", 0.9935, 0.1313, 0.7807], ["O", 0.887, 0.9223, 0.8005], ["Al", 0.656, 0.9558, 0.9204], ["Lu", 0.8272, 0.6801, 0.923], ["O", 0.3671, 0.864, 0.6675], ["O", 0.8285, 0.4432, 0.6885], ["O", 0.6155, 0.2279, 0.8862], ["O", 0.7817, 0.6862, 0.6255], ["O", 0.2169, 0.8555, 0.7604], ["O", 0.9015, 0.3671, 0.9848], ["O", 0.0316, 0.4193, 0.7252], ["O", 0.9598, 0.2135, 0.6936], ["O", 0.3815, 0.4047, 0.988], ["O", 0.8036, 0.195, 0.8374], ["O", 0.1826, 0.552, 0.7691], ["O", 0.8599, 0.0272, 0.7254], ["Lu", 0.5723, 0.8922, 0.5731], ["Lu", 0.1065, 0.5657, 0.9135], ["O", 0.6418, 0.0681, 0.9569], ["O", 0.6027, 0.6147, 0.808], ["Al", 0.3027, 0.8768, 0.5375], ["O", 0.4434, 0.6601, 0.8876], ["O", 0.0982, 0.1492, 0.6258], ["O", 0.7017, 0.2326, 0.514], ["O", 0.5057, 0.3452, 0.659], ["O", 0.8748, 0.9361, 0.4998], ["Lu", 0.6396, 0.3987, 0.537], ["O", 0.7315, 0.6194, 0.7294], ["O", 0.1572, 0.4562, 0.8425], ["Lu", 0.2109, 0.0512, 0.8713], ["O", 0.1162, 0.933, 0.8374], ["O", 0.3431, 0.0572, 0.8309], ["Al", 0.6661, 0.6444, 0.5334], ["Al", 0.5611, 0.9071, 0.7559], ["O", 0.5112, 0.4552, 0.9091], ["Al", 0.75, 0.2818, 0.8773], ["O", 0.9467, 0.3354, 0.6331], ["Lu", 0.8589, 0.0343, 0.5647], ["O", 0.8829, 0.3882, 0.4976], ["Lu", 0.2882, 0.9633, 0.7149], ["O", 0.356, 0.7143, 0.8132], ["O", 0.0877, 0.1071, 0.4903], ["Al", 0.5447, 0.4579, 0.6899], ["Lu", 0.539, 0.636, 0.6106], ["O", 0.5552, 0.0252, 0.5253], ["O", 0.9036, 0.8558, 0.8856], ["O", 0.0968, 0.4211, 0.5763], ["O", 0.56, 0.7579, 0.7525], ["Lu", 0.3716, 0.3167, 0.5509], ["O", 0.5312, 0.8974, 0.8156], ["O", 0.801, 0.4209, 0.8838], ["O", 0.434, 0.5262, 0.7159], ["Al", 0.6163, 0.1456, 0.5437], ["Lu", 0.4533, 0.6084, 0.7764], ["O", 0.8388, 0.8747, 0.6687], ["O", 0.0711, 0.2167, 0.9503], ["O", 0.6206, 0.5468, 0.6587], ["Lu", 0.5618, 0.7626, 0.8577], ["Lu", 0.5671, 0.0695, 0.8374], ["O", 0.2424, 0.6745, 0.6938], ["O", 0.7661, 0.8211, 0.7489], ["O", 0.2181, 0.0754, 0.7573], ["O", 0.7862, 0.7259, 0.5323], ["O", 0.7951, 0.6988, 0.8088], ["Al", 0.3245, 0.5599, 0.6834], ["Lu", 0.9322, 0.3638, 0.5654], ["Al", 0.169, 0.3782, 0.721], ["O", 0.1798, 0.5913, 0.6107], ["O", 0.0087, 0.6933, 0.7951], ["Al", 0.1361, 0.1273, 0.6771], ["O", 0.7555, 0.8958, 0.5864], ["O", 0.1245, 0.6117, 0.9765], ["O", 0.6407, 0.5535, 0.4935], ["O", 0.0238, 0.9793, 0.561], ["O", 0.7055, 0.9967, 0.8721], ["O", 0.5554, 0.8577, 0.9119], ["O", 0.7608, 0.8947, 0.9527], ["Lu", 0.3245, 0.1908, 0.7839], ["Lu", 0.3233, 0.9808, 0.6157], ["Al", 0.4173, 0.9278, 0.917], ["O", 0.8994, 0.5303, 0.5789], ["Lu", 0.7253, 0.0154, 0.6517], ["O", 0.5784, 0.7866, 0.638], ["Lu", 0.3454, 0.2637, 0.6715], ["O", 0.8483, 0.2523, 0.9189], ["Lu", 0.2729, 0.7335, 0.6298], ["Al", 0.0833, 0.8582, 0.575], ["O", 0.3805, 0.8808, 0.494], ["Lu", 0.6286, 0.252, 0.6258], ["Al", 0.7553, 0.4783, 0.7331], ["O", 0.6623, 0.1619, 0.68], ["Lu", 0.0805, 0.9759, 0.7734], ["O", 0.5539, 0.6515, 0.9663], ["Lu", 0.142, 0.7103, 0.7456], ["Lu", 0.0176, 0.4868, 0.7922], ["O", 0.629, 0.4043, 0.7299], ["O", 0.2608, 0.0083, 0.5562], ["O", 0.3887, 0.598, 0.6368], ["O", 0.6815, 0.368, 0.8257], ["Lu", 0.5981, 0.2244, 0.7393], ["O", 0.2811, 0.09, 0.6655], ["O", 0.7932, 0.2448, 0.7545], ["O", 0.6109, 0.9171, 0.6997], ["O", 0.6564, 0.0208, 0.7727], ["Al", 0.2552, 0.4591, 0.8023], ["Al", 0.5071, 0.89, 0.6638], ["O", 0.8309, 0.4643, 0.7809], ["Al", 0.5546, 0.1586, 0.928], ["O", 0.4242, 0.2186, 0.7266], ["Al", 0.6855, 0.6995, 0.7715], ["Al", 0.1972, 0.4469, 0.6149], ["O", 0.9643, 0.3314, 0.8133], ["O", 0.9894, 0.8302, 0.7356], ["O", 0.5668, 0.7309, 0.5522]]}, "definitions": "The barrier for holes is the channel's valence edge less the insulator's, and that for electrons is the insulator's conduction edge less the channel's. By our own rule, the glass's valence edge passes over one filled level for every 20 anions, which in oxides usually puts it 0.2 to 0.7 eV under the highest, and with nitrogen can put it further. Its conduction edge passes over up to as many empty levels that are spread over fewer than ten atoms.", "run_times": ["r²SCAN and HSE06 on the channel's crystal in our DFT code (8 atoms): 64 s on 16 vCPUs (AMD EPYC).", "melt, quench and vibrations of the glass with PET-MAD, 6 runs (110 atoms): 2,992 to 3,443 s each on 4 vCPUs (AMD EPYC).", "r²SCAN relaxation of the glass in our DFT code, 6 runs (110 atoms): 153 to 963 s each on 16 vCPUs (AMD EPYC, Intel Xeon).", "levels of the glass in our DFT code, once with HSE06 and twice with dielectric-dependent PBE0, 6 runs (110 atoms): 305 to 1,086 s each on 16 vCPUs (AMD EPYC, Intel Xeon).", "melt and quench of the insulator on the channel with PET-MAD, 10 runs (265 atoms): 640 to 1,580 s each on 16 vCPUs (AMD EPYC, Intel Xeon).", "r²SCAN relaxation of the stack in our DFT code, 10 runs (265 atoms): 433 to 1,292 s each on 16 vCPUs (AMD EPYC, Intel Xeon)."]}